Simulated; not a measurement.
{"formula": "Sr2BiPuO6", "space_group": "C2/m", "property": "Bader charges", "method": {"name": "r²SCAN+U (U = 1 eV on Pu), with Bader's analysis of the density", "program": "our DFT code", "known_error": "In our tests on over 100 crystals, our DFT code's and VASP's mean charges of an element differed by 0.01 e in the median, and by about 0.3 e at most, in perchlorates, where our DFT code's match a calculation with all the electrons."}, "notes": ["A Bader charge is not an oxidation state: in a salt it's usually smaller, and in an alloy it also counts how the atoms share the space.", "Our own script averages the atoms' charges, and gives any maximum of the density on a bond between two like atoms of a non-metal or metalloid to those atoms.", "The values leave out spin–orbit coupling.", "The remaining notes are on the crystal's structure and ground state.", "With spin–orbit coupling a gap in r²SCAN+U is usually too narrow, so it needn't be nearer the real one than the gap without.", "r²SCAN+U can choose the wrong magnetic order, or give one to a crystal that really has none."], "caution": "The crystal's structure or ground state is in some doubt; see the notes after the results.", "structure": {"cell": {"a": 10.479, "b": 6.093, "c": 6.098, "beta": 125.03}, "sites": [["Sr", "4i", 0.2489, 0, 0.7254], ["Bi", "2a", 0, 0, 0], ["Pu", "2d", 0, 0.5, 0.5], ["O", "4i", 0.2641, 0, 0.1487], ["O", "8j", 0.0672, 0.2578, 0.3294]], "relaxed_in": "r²SCAN+U (U = 1 eV on Pu)", "starting_structure": "a calculated one, made by putting other elements into a structure from the Materials Project or the Crystallography Open Database and relaxing it with the learned potential PET-OMat"}, "values": {"mean_charges_e": {"Sr": 1.63, "Bi": 1.96, "Pu": 2.54, "O": -1.29}, "mean_basin_volumes_Å3": {"Sr": 17.7, "Bi": 17.2, "Pu": 14.7, "O": 15.3}}, "ground_state": {"method": "r²SCAN+U", "program": "our DFT code", "energy_above_hull_meV_per_atom": 59, "magnetic_order": "antiferromagnetic"}, "notes_on_the_results": {"notes": ["The remaining notes are on the crystal's structure and ground state.", "The ground state's moments on plutonium are the spins alone, without the orbital moments that spin–orbit coupling brings. The real moments on plutonium, and their order, may be quite different, or they may vanish."]}, "run_times": {"this_property": ["Our DFT code, r²SCAN+U single point with Bader charges (20 atoms, 108 k-points, spin-polarised): 66 s on 16 vCPUs (Intel Xeon)."]}}